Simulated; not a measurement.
{"material": "LaGaO₃/BaTiO₃ on BaTiO₃(001)", "family": "junctions of perovskite oxides", "design": {"substrate": "BaTiO3", "face": "001", "first": "LaGaO3", "second": "BaTiO3"}, "junction": "LaGaO₃/BaTiO₃ on BaTiO₃(001)", "structure": "perovskite", "substrate": "BaTiO₃", "face": "(001)", "method": {"program": "dft", "version": "0.2.0 for most permittivities and relaxations of superlattices", "settings": "PAW at 520 eV. Each layer is relaxed in r²SCAN as a strained bulk crystal. Its band edges are those of a dielectric-dependent hybrid, which is PBE0 with its share of exact exchange set once to the inverse of the layer's electronic permittivity in r²SCAN. r²SCAN adds the shifts from a finer k-mesh and from spin–orbit coupling. The potentials at the atoms of an r²SCAN superlattice line up the two layers, whose middles are held while the interfaces relax, and the barriers are the mean of its two interfaces'."}, "check_against_measurements": {"summary": "The barrier for holes was compared with five measured junctions (Schafranek et al., 2011; Treske et al., 2015; Baniecki et al., 2017; Kim et al., 2019; Hoffmann et al., 2026), which are too few for a verdict. Two of the five are photoemission values that their authors think 0.3 and 0.4 eV too small, and two more junctions were left out since laboratories disagree. Its mean error was 0.58 eV in a value, more than the measured values' mean size of 0.34 eV, and 0.43 eV in a change between two junctions, which beats predicting no change (0.73 eV) only through one of the five. Two barriers calculated as 1.1 eV were measured as 0.16 and 0.30 eV, and one calculated as −0.54 eV as 0.15 eV. HSE06, which hadn't been chosen beforehand, did better on the same five, with 0.37 eV in a value and 0.16 eV in a change. The barrier for electrons did worse than predicting no change, with a mean error of 1.2 eV on six junctions, whose values were derived from valence offsets and gaps, or from tunnelling fits that their authors call underestimates (Kim et al., 2017 and 2019; Cho et al., 2021). Alloys and the gaps are unchecked.", "properties": {"barrier for holes": {"bar": "missed, with too few cases, an error in a change of 0.43 eV, against a bar of 0.35 and 0.73 for predicting no change, and an error in a value of 0.58 eV, against a bar of 0.17", "least_change_taken_as_resolved": "0.75 eV"}}, "failed": {"barrier for electrons": "an error in a change of 0.83 eV, against a bar of 0.13 and 0.27 for predicting no change"}}, "warnings": "An alloy is one small ordered cell, the interfaces are undoped, and the atoms don't vibrate. Whether a layer could be grown, or would relax its strain, separate or take another structure, is untested. Each bulk layer keeps a centre of inversion, so a ferroelectric is calculated unpolarised. The superlattice's free planes can polarise. In five junctions with a titanate, barring their moves in the plane changed the r²SCAN line-up by up to 0.05 eV. Relaxed in the DFT code's r²SCAN, eleven alloys' lattice constants lay from 0.1% below to 0.8% above the interpolated ones, so an alloy's strains can be out by that much. Two B cations in equal amounts are in rock-salt order, whose gap may be far from a random alloy's. The layers share an AO plane at one interface and a BO₂ plane at the other, and the barriers are the mean of the two. Those planes leave no charge even where the cations' valences differ, so any electron gas is left out.", "definitions": "The barrier for electrons is the second layer's conduction edge less the first's, and that for holes is the first's valence edge less the second's. Of the four methods, the last is the result, and the only one that the check against measurements speaks of. The substrate only sets the lattice in the plane. Strain is positive under tension, against a lattice that in an alloy is interpolated linearly between calculated ones.", "barriers_from_the_first_layer_into_the_second_eV": {"r²SCAN": {"electrons": -1.87, "holes": -0.008}, "HSE06": {"electrons": -1.798, "holes": -0.052}, "dielectric-dependent hybrid": {"electrons": -1.913, "holes": -0.332}, "that hybrid with spin–orbit coupling": {"electrons": -1.926, "holes": -0.335}}, "calculated_alignment": "straddling (type I)", "layers": [{"material": "LaGaO₃", "is_an_ordered_model_of_an_alloy": false, "strains_along_the_cell_vectors_in_the_plane_percent": [2.54, 2.54], "principal_strains_in_the_plane_percent": [2.54, 2.54], "strain_along_the_growth_percent": -2.17, "mean_bonds_A": {"Ga–O": 2.004}, "mean_B_O_B_angles_degrees": {"in the plane": 159.6, "across the plane": 154.7}, "electronic_permittivity_r2scan": 4.65, "share_of_exact_exchange": 0.215, "orbitals_of_the_edges_r2scan": {"valence": {"O 2p": 0.937, "La 5p": 0.015, "La 5d": 0.034, "La 4f": 0.01}, "conduction": {"O 2s": 0.249, "O 2p": 0.105, "Ga 4s": 0.51, "La 5s": 0.013, "La 6s": 0.08, "La 5d": 0.038, "La 4f": 0.006}}, "gap_eV": {"r²SCAN": 4.051, "HSE06": 5.071, "dielectric-dependent hybrid": 5.448, "that hybrid with spin–orbit coupling": 5.449}, "structure_before_relaxing_A": {"symbols": ["O", "O", "O", "O", "O", "O", "O", "O", "O", "O", "O", "O", "Ga", "Ga", "Ga", "Ga", "La", "La", "La", "La"], "cell": [[5.649, 0.0, 0.0], [0.0, 5.649, 0.0], [0.0, 0.0, 7.673583]], "positions": [[1.271025, 1.553475, -0.191862], [4.095525, 1.271025, 0.191862], [1.553475, 4.377975, -0.191862], [4.377975, 4.095525, 0.191862], [0.282417, 0.0, 1.918396], [2.542083, 2.8245, 1.918396], [1.271025, 1.553475, 4.028653], [4.095525, 1.271025, 3.64493], [1.553475, 4.377975, 4.028653], [4.377975, 4.095525, 3.64493], [-0.282417, 0.0, 5.755187], [3.106917, 2.8245, 5.755187], [0.0, 0.0, 0.0], [2.8245, 2.8245, 0.0], [0.0, 0.0, 3.836791], [2.8245, 2.8245, 3.836791], [2.8245, 0.0, 1.918396], [0.0, 2.8245, 1.918396], [2.8245, 0.0, 5.755187], [0.0, 2.8245, 5.755187]]}, "structure_after_relaxing_A": {"symbols": ["O", "O", "O", "O", "O", "O", "O", "O", "O", "O", "O", "O", "Ga", "Ga", "Ga", "Ga", "La", "La", "La", "La"], "cell": [[5.649, 0.0, 0.0], [0.0, 5.649, 0.0], [0.0, 0.0, 7.621019]], "positions": [[1.272977, 1.557922, 7.323836], [4.097477, 1.266578, 0.297183], [1.551523, 4.382422, 7.323836], [4.376023, 4.091078, 0.297183], [0.421153, 0.07878, 1.905255], [2.403347, 2.90328, 1.905255], [1.272977, 1.557922, 4.107692], [4.097477, 1.266578, 3.513327], [1.551523, 4.382422, 4.107692], [4.376023, 4.091078, 3.513327], [5.227847, -0.07878, 5.715764], [3.245653, 2.74572, 5.715764], [0.0, 0.0, 0.0], [2.8245, 2.8245, 0.0], [0.0, 0.0, 3.81051], [2.8245, 2.8245, 3.81051], [2.854584, -0.15298, 1.905255], [-0.030084, 2.67152, 1.905255], [2.794416, 0.15298, 5.715764], [0.030084, 2.97748, 5.715764]]}}, {"material": "BaTiO₃", "is_an_ordered_model_of_an_alloy": false, "strains_along_the_cell_vectors_in_the_plane_percent": [0.0, 0.0], "principal_strains_in_the_plane_percent": [0.0, 0.0], "strain_along_the_growth_percent": -0.01, "mean_bonds_A": {"Ti–O": 1.997}, "mean_B_O_B_angles_degrees": {"in the plane": 180.0, "across the plane": 180.0}, "electronic_permittivity_r2scan": 6.04, "share_of_exact_exchange": 0.165, "orbitals_of_the_edges_r2scan": {"valence": {"O 2p": 1.0}, "conduction": {"Ti 3d": 1.0}}, "gap_eV": {"r²SCAN": 2.173, "HSE06": 3.222, "dielectric-dependent hybrid": 3.203, "that hybrid with spin–orbit coupling": 3.187}, "structure_before_relaxing_A": {"symbols": ["O", "O", "O", "O", "O", "O", "O", "O", "O", "O", "O", "O", "Ti", "Ti", "Ti", "Ti", "Ba", "Ba", "Ba", "Ba"], "cell": [[5.649, 0.0, 0.0], [0.0, 5.649, 0.0], [0.0, 0.0, 7.988]], "positions": [[1.271025, 1.553475, -0.199722], [4.095525, 1.271025, 0.199722], [1.553475, 4.377975, -0.199722], [4.377975, 4.095525, 0.199722], [0.282418, 0.0, 1.997], [2.542082, 2.8245, 1.997], [1.271025, 1.553475, 4.193722], [4.095525, 1.271025, 3.794278], [1.553475, 4.377975, 4.193722], [4.377975, 4.095525, 3.794278], [-0.282418, 0.0, 5.991], [3.106918, 2.8245, 5.991], [0.0, 0.0, 0.0], [2.8245, 2.8245, 0.0], [0.0, 0.0, 3.994], [2.8245, 2.8245, 3.994], [2.8245, 0.0, 1.997], [0.0, 2.8245, 1.997], [2.8245, 0.0, 5.991], [0.0, 2.8245, 5.991]]}, "structure_after_relaxing_A": {"symbols": ["O", "O", "O", "O", "O", "O", "O", "O", "O", "O", "O", "O", "Ti", "Ti", "Ti", "Ti", "Ba", "Ba", "Ba", "Ba"], "cell": [[5.649, 0.0, 0.0], [0.0, 5.649, 0.0], [0.0, 0.0, 7.987592]], "positions": [[1.412402, 1.412211, 7.987475], [4.236902, 1.412289, 0.000116], [1.412098, 4.236711, 7.987475], [4.236598, 4.236789, 0.000116], [0.000198, -4.3e-05, 1.996898], [2.824302, 2.824457, 1.996898], [1.412402, 1.412211, 3.993912], [4.236902, 1.412289, 3.99368], [1.412098, 4.236711, 3.993912], [4.236598, 4.236789, 3.99368], [5.648802, 4.3e-05, 5.990694], [2.824698, 2.824543, 5.990694], [0.0, 0.0, -0.0], [2.8245, 2.8245, -0.0], [-0.0, 0.0, 3.993796], [2.8245, 2.8245, 3.993796], [2.824537, -9e-06, 1.996898], [-3.7e-05, 2.824491, 1.996898], [2.824463, 9e-06, 5.990694], [3.7e-05, 2.824509, 5.990694]]}}], "superlattice": {"thicknesses_A": {"BaTiO₃": 22.0, "LaGaO₃": 24.8}, "atoms_held": [1, 3, 6, 8, 11, 14, 17, 20, 23, 26, 29, 31, 34, 36, 39, 42, 45, 48, 51, 53, 56, 59, 63, 66, 70, 73, 76, 79, 82, 85, 89, 92, 95, 98, 102, 105, 108, 111, 115, 118], "structure_before_relaxing_A": {"symbols": ["O", "O", "O", "O", "O", "O", "O", "O", "O", "O", "O", "O", "O", "O", "O", "O", "O", "O", "O", "O", "O", "O", "O", "O", "O", "O", "O", "O", "O", "O", "O", "O", "O", "Ti", "Ti", "Ti", "Ti", "Ti", "Ti", "Ti", "Ti", "Ti", "Ti", "Ti", "Ba", "Ba", "Ba", "Ba", "Ba", "Ba", "Ba", "Ba", "Ba", "Ba", "Ba", "O", "O", "O", "O", "O", "O", "O", "O", "O", "O", "O", "O", "O", "O", "O", "O", "O", "O", "O", "O", "O", "O", "O", "O", "O", "O", "O", "O", "O", "O", "O", "O", "O", "O", "O", "O", "O", "O", "O", "Ga", "Ga", "Ga", "Ga", "Ga", "Ga", "Ga", "Ga", "Ga", "Ga", "Ga", "Ga", "Ga", "La", "La", "La", "La", "La", "La", "La", "La", "La", "La", "La", "La", "La"], "cell": [[5.649, 0.0, 0.0], [0.0, 5.649, 0.0], [0.0, 0.0, 46.73419]], "positions": [[1.412402, 1.412211, 46.734073], [1.412402, 1.412211, 7.987475], [1.412402, 1.412211, 15.975067], [4.236902, 1.412289, 7.987708], [4.236902, 1.412289, 15.9753], [1.412098, 4.236711, 46.734073], [1.412098, 4.236711, 7.987475], [1.412098, 4.236711, 15.975067], [4.236598, 4.236789, 7.987708], [4.236598, 4.236789, 15.9753], [0.000198, 5.648957, 1.996898], [0.000198, 5.648957, 9.98449], [0.000198, 5.648957, 17.972082], [2.824302, 2.824457, 1.996898], [2.824302, 2.824457, 9.98449], [2.824302, 2.824457, 17.972082], [1.412402, 1.412211, 3.993912], [1.412402, 1.412211, 11.981504], [1.412402, 1.412211, 19.969096], [4.236902, 1.412289, 3.99368], [4.236902, 1.412289, 11.981272], [4.236902, 1.412289, 19.968864], [1.412098, 4.236711, 3.993912], [1.412098, 4.236711, 11.981504], [1.412098, 4.236711, 19.969096], [4.236598, 4.236789, 3.99368], [4.236598, 4.236789, 11.981272], [4.236598, 4.236789, 19.968864], [5.648802, 4.3e-05, 5.990694], [5.648802, 4.3e-05, 13.978286], [2.824698, 2.824543, 5.990694], [2.824698, 2.824543, 13.978286], [2.824698, 2.824543, 21.965878], [-0.0, -0.0, 0.0], [-0.0, -0.0, 7.987592], [-0.0, -0.0, 15.975184], [2.8245, 2.8245, 7.987592], [2.8245, 2.8245, 15.975184], [-0.0, -0.0, 3.993796], [-0.0, -0.0, 11.981388], [-0.0, -0.0, 19.96898], [2.8245, 2.8245, 3.993796], [2.8245, 2.8245, 11.981388], [2.8245, 2.8245, 19.96898], [2.824537, 5.648991, 1.996898], [2.824537, 5.648991, 9.98449], [2.824537, 5.648991, 17.972082], [5.648963, 2.824491, 1.996898], [5.648963, 2.824491, 9.98449], [5.648963, 2.824491, 17.972082], [2.824463, 9e-06, 5.990694], [2.824463, 9e-06, 13.978286], [3.7e-05, 2.824509, 5.990694], [3.7e-05, 2.824509, 13.978286], [3.7e-05, 2.824509, 21.965878], [1.272977, 1.557922, 23.57395], [1.272977, 1.557922, 31.194969], [1.272977, 1.557922, 38.815988], [4.097477, 1.266578, 24.168316], [4.097477, 1.266578, 31.789335], [4.097477, 1.266578, 39.410354], [4.097477, 1.266578, 0.297183], [1.551523, 4.382422, 23.57395], [1.551523, 4.382422, 31.194969], [1.551523, 4.382422, 38.815988], [4.376023, 4.091078, 24.168316], [4.376023, 4.091078, 31.789335], [4.376023, 4.091078, 39.410354], [4.376023, 4.091078, 0.297183], [0.421153, 0.07878, 25.776388], [0.421153, 0.07878, 33.397407], [0.421153, 0.07878, 41.018426], [2.403347, 2.90328, 25.776388], [2.403347, 2.90328, 33.397407], [2.403347, 2.90328, 41.018426], [1.272977, 1.557922, 27.978825], [1.272977, 1.557922, 35.599844], [1.272977, 1.557922, 43.220863], [4.097477, 1.266578, 27.38446], [4.097477, 1.266578, 35.005479], [4.097477, 1.266578, 42.626498], [1.551523, 4.382422, 27.978825], [1.551523, 4.382422, 35.599844], [1.551523, 4.382422, 43.220863], [4.376023, 4.091078, 27.38446], [4.376023, 4.091078, 35.005479], [4.376023, 4.091078, 42.626498], [5.227847, 5.57022, 21.965878], [5.227847, 5.57022, 29.586897], [5.227847, 5.57022, 37.207916], [5.227847, 5.57022, 44.828935], [3.245653, 2.74572, 29.586897], [3.245653, 2.74572, 37.207916], [3.245653, 2.74572, 44.828935], [-0.0, -0.0, 23.871133], [-0.0, -0.0, 31.492152], [-0.0, -0.0, 39.113171], [2.8245, 2.8245, 23.871133], [2.8245, 2.8245, 31.492152], [2.8245, 2.8245, 39.113171], [2.8245, 2.8245, -0.0], [-0.0, -0.0, 27.681643], [-0.0, -0.0, 35.302662], [-0.0, -0.0, 42.923681], [2.8245, 2.8245, 27.681643], [2.8245, 2.8245, 35.302662], [2.8245, 2.8245, 42.923681], [2.854584, 5.49602, 25.776388], [2.854584, 5.49602, 33.397407], [2.854584, 5.49602, 41.018426], [5.618916, 2.67152, 25.776388], [5.618916, 2.67152, 33.397407], [5.618916, 2.67152, 41.018426], [2.794416, 0.15298, 21.965878], [2.794416, 0.15298, 29.586897], [2.794416, 0.15298, 37.207916], [2.794416, 0.15298, 44.828935], [0.030084, 2.97748, 29.586897], [0.030084, 2.97748, 37.207916], [0.030084, 2.97748, 44.828935]]}, "structure_after_relaxing_A": {"symbols": ["O", "O", "O", "O", "O", "O", "O", "O", "O", "O", "O", "O", "O", "O", "O", "O", "O", "O", "O", "O", "O", "O", "O", "O", "O", "O", "O", "O", "O", "O", "O", "O", "O", "Ti", "Ti", "Ti", "Ti", "Ti", "Ti", "Ti", "Ti", "Ti", "Ti", "Ti", "Ba", "Ba", "Ba", "Ba", "Ba", "Ba", "Ba", "Ba", "Ba", "Ba", "Ba", "O", "O", "O", "O", "O", "O", "O", "O", "O", "O", "O", "O", "O", "O", "O", "O", "O", "O", "O", "O", "O", "O", "O", "O", "O", "O", "O", "O", "O", "O", "O", "O", "O", "O", "O", "O", "O", "O", "O", "Ga", "Ga", "Ga", "Ga", "Ga", "Ga", "Ga", "Ga", "Ga", "Ga", "Ga", "Ga", "Ga", "La", "La", "La", "La", "La", "La", "La", "La", "La", "La", "La", "La", "La"], "cell": [[5.649, 0.0, 0.0], [0.0, 5.649, 0.0], [0.0, 0.0, 46.73419]], "positions": [[1.413741, 1.39541, 46.524552], [1.412402, 1.412211, 7.987475], [1.4271, 1.465891, 15.975471], [4.236902, 1.412289, 7.987708], [4.217851, 1.469212, 15.995889], [1.399494, 4.248673, 46.514394], [1.412098, 4.236711, 7.987475], [1.392893, 4.288939, 15.972268], [4.236598, 4.236789, 7.987708], [4.257507, 4.290097, 15.993986], [0.067118, 5.641064, 1.982703], [0.000198, 5.648957, 9.98449], [0.033252, 5.645271, 17.982083], [2.763649, 2.817187, 2.017393], [2.824302, 2.824457, 9.98449], [2.785927, 2.828719, 17.978877], [1.389383, 1.365653, 4.010924], [1.412402, 1.412211, 11.981504], [1.428546, 1.311161, 20.087934], [4.263537, 1.358716, 3.970787], [4.236902, 1.412289, 11.981272], [4.23892, 1.350605, 19.921435], [1.428231, 4.196562, 4.011374], [1.412098, 4.236711, 11.981504], [1.468333, 4.219633, 20.0908], [4.217265, 4.192957, 3.971816], [4.236598, 4.236789, 11.981272], [4.215532, 4.204385, 19.945525], [5.641343, -0.009192, 5.992252], [5.648802, 4.3e-05, 13.978286], [2.830846, 2.814363, 6.003695], [2.824698, 2.824543, 13.978286], [2.974256, 2.711911, 21.890541], [-0.057076, 0.034209, 0.029107], [0.0, 0.0, 7.987592], [0.004179, -0.099483, 15.982272], [2.8245, 2.8245, 7.987592], [2.820551, 2.726244, 15.9848], [0.00562, 0.110546, 4.012045], [0.0, 0.0, 11.981388], [-0.021382, 0.085434, 19.9954], [2.813858, 2.938687, 3.960947], [2.8245, 2.8245, 11.981388], [2.851591, 2.925556, 19.998375], [2.816747, 5.683803, 1.990943], [2.824537, 5.648991, 9.98449], [2.818983, 5.647303, 17.974274], [5.647412, 2.861897, 1.995049], [5.648963, 2.824491, 9.98449], [5.653067, 2.819912, 17.977987], [2.826732, 0.020081, 6.00037], [2.824463, 9e-06, 13.978286], [-0.003162, 2.846164, 6.000987], [3.7e-05, 2.824509, 13.978286], [0.022057, 2.84847, 21.987134], [1.460249, 1.385571, 23.716081], [1.272977, 1.557922, 31.194969], [1.272762, 1.555586, 38.818523], [4.191562, 1.318774, 24.088186], [4.097477, 1.266578, 31.789335], [4.096831, 1.259723, 39.413426], [4.290363, 1.426443, 0.053811], [1.596501, 4.367619, 23.634567], [1.551523, 4.382422, 31.194969], [1.55324, 4.379179, 38.816089], [4.324099, 4.161042, 24.111474], [4.376023, 4.091078, 31.789335], [4.378491, 4.083772, 39.413086], [4.235517, 4.284854, 0.043576], [0.387467, 0.034553, 25.794997], [0.421153, 0.07878, 33.397407], [0.413774, 0.071404, 41.011124], [2.433994, 2.909279, 25.791199], [2.403347, 2.90328, 33.397407], [2.416426, 2.90243, 41.018591], [1.25546, 1.57796, 27.957855], [1.272977, 1.557922, 35.599844], [1.225412, 1.591886, 43.192973], [4.089501, 1.257637, 27.377362], [4.097477, 1.266578, 35.005479], [4.058402, 1.213954, 42.663174], [1.572413, 4.40026, 27.981391], [1.551523, 4.382422, 35.599844], [1.600829, 4.42018, 43.200413], [4.40548, 4.063349, 27.397502], [4.376023, 4.091078, 35.005479], [4.423439, 4.041544, 42.673597], [5.407176, 5.634515, 21.910155], [5.228307, 5.573785, 29.588331], [5.227847, 5.57022, 37.207916], [5.342713, 5.610127, 44.810059], [3.244038, 2.738153, 29.589102], [3.245653, 2.74572, 37.207916], [3.164239, 2.753498, 44.816644], [0.050199, -0.034347, 23.88329], [0.0, 0.0, 31.492152], [-0.000504, -0.00694, 39.108384], [2.824192, 2.815551, 23.886624], [2.8245, 2.8245, 31.492152], [2.826617, 2.817932, 39.111277], [2.833057, 2.860219, 0.017421], [-0.008693, -0.002245, 27.686022], [0.0, 0.0, 35.302662], [0.022742, -0.021828, 42.907086], [2.834941, 2.837683, 27.685656], [2.8245, 2.8245, 35.302662], [2.80341, 2.803109, 42.924942], [2.834339, 5.532816, 25.742219], [2.854584, 5.49602, 33.397407], [2.857319, 5.473346, 41.02151], [5.630402, 2.682935, 25.781456], [5.618916, 2.67152, 33.397407], [5.618845, 2.649442, 41.022214], [2.843057, 0.106393, 22.011363], [2.791879, 0.162324, 29.582197], [2.794416, 0.15298, 37.207916], [2.827911, 0.090721, 44.84794], [0.032486, 2.982526, 29.584806], [0.030084, 2.97748, 37.207916], [-0.011826, 2.909215, 44.850188]]}}, "run_times": ["r²SCAN relaxation of a strained layer in the DFT code, 4 runs (20 atoms): 22 to 50 s each on 16 vCPUs (AMD EPYC).", "r²SCAN bands and permittivity of a strained layer in the DFT code, 2 runs (20 atoms): 73 to 106 s each on 16 vCPUs (AMD EPYC, Intel Xeon).", "r²SCAN, HSE06, dielectric-dependent hybrid and spin–orbit levels of a strained layer in the DFT code, 2 runs (20 atoms): 118 to 122 s each on 16 vCPUs (AMD EPYC).", "r²SCAN relaxation of the superlattice (120 atoms): 390 s on 16 vCPUs (AMD EPYC)."]}